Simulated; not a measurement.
{"formula": "Y7Ir2S2", "space_group": "Imm2", "property": "Bader charges", "method": {"name": "r²SCAN, with Bader's analysis of the density", "program": "our DFT code", "known_error": "In our tests on over 100 crystals, our DFT code's and VASP's mean charges of an element differed by 0.01 e in the median, and by about 0.3 e at most, in perchlorates, where our DFT code's match a calculation with all the electrons."}, "notes": ["Sites are numbered by element in the order of the structure's list, and are given only where an element's atoms differ by 0.05 e or more.", "A Bader charge is not an oxidation state: in a salt it's usually smaller, and in an alloy it also counts how the atoms share the space.", "Our own script averages the atoms' charges, and gives any maximum of the density on a bond between two like atoms of a non-metal or metalloid to those atoms.", "Electrons between the atoms, as in an electride, count as an atom's unless the density has a maximum there.", "The values leave out spin–orbit coupling."], "structure": {"cell": {"a": 3.892, "b": 14.951, "c": 9.107}, "sites": [["Y", "2a", 0, 0, 0], ["Y", "4d", 0, 0.1196, 0.3997], ["Y", "4d", 0, 0.3178, 0.6142], ["Y", "4d", 0, 0.3645, 0.2438], ["Ir", "4d", 0, 0.2416, 0.9161], ["S", "2a", 0, 0, 0.6479], ["S", "2b", 0, 0.5, 0.7442]], "relaxed_in": "r²SCAN", "starting_structure": "a calculated one from the Open Quantum Materials Database"}, "values": {"mean_charges_e": {"Y": 1.37, "Ir": -3.14, "S": -1.66}, "charges_of_unlike_sites_e": {"Y1": 0.88, "Y2": 1.55, "Y3": 1.32, "Y4": 1.5}, "mean_basin_volumes_Å3": {"Y": 18.6, "Ir": 38.6, "S": 28.8}}, "ground_state": {"method": "r²SCAN", "program": "our DFT code", "energy_above_hull_meV_per_atom": 62, "magnetic_order": "none"}, "run_times": {"this_property": ["Our DFT code, r²SCAN single point with Bader charges (11 atoms, 400 k-points): 63 s on 16 vCPUs (Intel Xeon)."]}}